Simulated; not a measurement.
{"material": "Al(001) on Al₂O₃(100) (β-gallia structure)", "family": "metal films on oxides and halides", "design": {"metal": "Al(001)", "substrate": "theta-Al2O3(100)"}, "interface": "Al(001) on Al₂O₃(100) (β-gallia structure)", "metal_structure": "fcc", "model": "A clean film on a clean face, at 0 K. It is strained to a common cell with at least six of its atoms to a layer, and never to a smaller one or a multiple of that, even where the two lattices match, so it usually meets the face at many different sites. The work of adhesion is the work to part them, or twice the metal's surface energy if that is less. The contact angle follows from it by the Young–Dupré equation.", "method": "r²SCAN+rVV10 with PAW, in the DFT code. The learned potential PET-MAD searched for the face's reconstruction and the film's placing, and DFT relaxed the lowest that it found, with the ceramic's lower half held and the film's outer layers rigid. There is no dipole correction. Each material's crystal, the ceramic's surface energy and the metal's were calculated once beforehand, and aren't among this design's timed runs. The crystals are from the DFT code, and a surface energy whose method isn't given above is from the DFT code.", "check_against_measurements": {"summary": "The work of adhesion was compared with published wetting, mostly read at second hand (Harding 1970, Ogino 1973, Li 1992, Gladkikh 2015, and others). Nearly all is of liquid drops, whose works were divided by 0.78, the median ratio of the liquids' measured tensions to the calculated surface energies. On 46 pairs, changes were 0.73 J/m² off, against 0.84 for predicting none, but changes of substrate alone were no better than predicting none, and Fe, Co and Ni on silica came out about 1 J/m² too low. So the least change is supported only for a change of metal. A single contact angle, fitted to all pairs, does better, at 0.60. Pairs that reacted in the laboratory were left out, though some are allowed here, such as Ti on MgO. The angle was not scored, and the height and the barrier are unchecked. Three pairs that were found later, on Y₂O₃ and BaTiO₃, were missed by 0.4 to 0.6 J/m², and leave those figures nearly as they are. Only 16 of the listed crystals were compared, so the rest are unchecked, as are films of Sb, Bi and compounds.", "properties": {"work of adhesion": {"bar": "missed, with an error in a change of 0.73 J/m² where at most 0.45 was allowed, and 73% of signs right where 80% were needed", "least_change_taken_as_resolved": "0.8 J/m²"}}, "failed": {"a work of adhesion's change between two substrates": "an error in a change of 0.68 J/m², against a bar of 0.45 and 0.60 for predicting no change"}}, "work_of_adhesion_J_per_m2": 0.32, "work_to_part_J_per_m2": 0.32, "work_to_part_before_sides_relax_J_per_m2": 0.32, "work_to_part_by_PET_MAD_J_per_m2": 0.06, "given_back_as_sides_relax_J_per_m2": {"film": 0.0, "ceramic": 0.0}, "contact_angle_degrees": 137, "metal_surface_energy_J_per_m2": 1.2, "ceramic_surface_energy_mean_of_both_faces_J_per_m2": 1.01, "first_layer_above_highest_ceramic_atom_angstrom": 3.31, "first_layer_to_nearest_ceramic_atom": {"Al–O": {"least_angstrom": 3.32, "mean_angstrom": 3.53, "film_atoms": 10, "film_atoms_near_the_least": 9, "near_means_within_angstrom": 0.35}, "Al–Al": {"least_angstrom": 3.63, "mean_angstrom": 3.94, "film_atoms": 10, "film_atoms_near_the_least": 6, "near_means_within_angstrom": 0.35}}, "in_the_top_angstrom_of_a_cell_of_the_bare_face": "2 O and 2 Al", "area_angstrom2": 81.5, "film_principal_strains": [0.0297, -0.0054], "angle_as_laid_between_film_shortest_in_plane_bond_and_face_shortest_repeat_degrees": 35.9, "k_mesh": [4, 2, 1], "electron_barrier_with_HSE06_edges_eV": 3.05, "ceramic_HSE06_gap_on_its_mesh_eV": 6.63, "barrier_range_over_the_middle_atoms_eV": 0.23, "barrier_definition": "The bulk's HSE06 conduction edge, lined up on the electrostatic potential at the slab's middle atoms, less the slab's r²SCAN+rVV10 Fermi level. The range is the span of those atoms' line-ups. That span is between single sites of a thin, relaxed slab, and isn't the mean's error. In 173 test designs the innermost atoms alone moved the mean by at most about 0.25 eV.", "crystals": ["Al₂O₃ is indexed in C2/m, with a = 11.780 Å, b = 2.905 Å, c = 5.611 Å, β = 104.1°, as DFT relaxed it. It started from the Crystallography Open Database's entry 1200005, which PET-MAD relaxed first."], "structure_relaxed_by_PET_MAD": {"cell_angstrom": [[2.905, 5.611, 0.0], [-11.619, 5.611, 0.0], [0.0, 0.0, 30.209]], "elements": ["O", "O", "O", "O", "O", "O", "O", "O", "O", "O", "Al", "Al", "Al", "Al", "Al", "Al", "Al", "Al", "Al", "Al", "O", "O", "O", "O", "O", "O", "O", "O", "O", "O", "Al", "Al", "Al", "Al", "Al", "Al", "Al", "Al", "Al", "Al", "O", "O", "O", "O", "O", "O", "O", "O", "O", "O", "O", "O", "O", "O", "O", "O", "O", "O", "O", "O", "Al", "Al", "Al", "Al", "Al", "Al", "Al", "Al", "Al", "Al", "O", "O", "O", "O", "O", "O", "O", "O", "O", "O", "Al", "Al", "Al", "Al", "Al", "Al", "Al", "Al", "Al", "Al", "O", "O", "O", "O", "O", "O", "O", "O", "O", "O", "Al", "Al", "Al", "Al", "Al", "Al", "Al", "Al", "Al", "Al", "Al", "Al", "Al", "Al", "Al", "Al", "Al", "Al", "Al", "Al", "Al", "Al", "Al", "Al", "Al", "Al", "Al", "Al", "Al", "Al", "Al", "Al", "Al", "Al", "Al", "Al", "Al", "Al", "Al", "Al"], "positions_angstrom": [[-8.714, 8.298, 5.5], [-5.81, 8.298, 5.5], [-2.905, 8.298, 5.5], [0.0, 2.686, 5.5], [-2.905, 2.686, 5.5], [-8.714, 5.85, 5.529], [-5.81, 5.85, 5.529], [-2.905, 5.85, 5.529], [0.0, 0.238, 5.529], [0.0, 5.85, 5.529], [-7.262, 7.078, 5.748], [-4.357, 7.078, 5.748], [-1.452, 7.078, 5.748], [-10.167, 7.078, 5.748], [-1.452, 1.467, 5.748], [-8.715, 9.872, 6.349], [-8.715, 4.261, 6.349], [-5.81, 4.261, 6.349], [-0.0, 4.261, 6.349], [-2.905, 4.261, 6.349], [-7.262, 9.852, 7.364], [-7.262, 4.24, 7.364], [-4.357, 4.24, 7.364], [1.452, 4.24, 7.364], [-1.453, 4.24, 7.364], [-7.262, 7.108, 7.562], [-4.357, 7.108, 7.562], [-1.453, 7.108, 7.562], [-10.167, 7.108, 7.562], [-1.453, 1.496, 7.562], [-8.715, 7.07, 8.522], [-5.81, 7.07, 8.522], [-2.905, 7.07, 8.522], [-0.0, 1.459, 8.522], [-2.905, 1.459, 8.522], [-7.262, 9.95, 9.262], [-7.262, 4.338, 9.262], [-4.357, 4.338, 9.262], [1.452, 4.338, 9.262], [-1.452, 4.338, 9.262], [-8.714, 11.127, 9.298], [-8.714, 5.516, 9.298], [-5.81, 5.516, 9.298], [0.0, 5.516, 9.298], [-2.905, 5.516, 9.298], [-8.714, 8.594, 9.436], [-5.81, 8.594, 9.436], [-5.81, 2.982, 9.436], [0.0, 2.982, 9.436], [-2.905, 2.982, 9.436], [-7.261, 9.778, 11.2], [-7.261, 4.167, 11.201], [-4.357, 4.167, 11.2], [1.453, 4.167, 11.2], [-1.452, 4.167, 11.201], [-7.261, 7.269, 11.318], [-4.356, 7.269, 11.32], [-1.451, 7.268, 11.321], [-10.166, 7.268, 11.319], [-1.452, 1.657, 11.32], [-8.714, 8.439, 11.377], [-5.809, 8.439, 11.376], [-5.809, 2.828, 11.377], [0.001, 2.827, 11.376], [-2.904, 2.828, 11.377], [-7.259, 5.707, 12.087], [-4.354, 5.707, 12.088], [-1.449, 5.706, 12.089], [-10.164, 5.707, 12.088], [1.456, 5.706, 12.089], [-8.711, 5.671, 13.066], [-5.808, 5.673, 13.066], [-2.902, 5.669, 13.067], [0.003, 0.057, 13.067], [0.003, 5.667, 13.068], [-8.713, 8.53, 13.287], [-5.81, 8.53, 13.287], [-5.808, 2.919, 13.285], [0.0, 2.919, 13.286], [-2.904, 2.92, 13.286], [-7.262, 8.511, 14.29], [-4.356, 8.511, 14.285], [-4.357, 2.899, 14.289], [1.453, 2.898, 14.287], [-1.452, 2.898, 14.288], [-8.713, 5.696, 14.883], [-5.807, 5.695, 14.883], [-2.903, 5.696, 14.883], [0.003, 0.082, 14.885], [0.002, 5.695, 14.885], [-7.264, 6.926, 15.13], [-4.356, 6.926, 15.123], [-1.451, 6.924, 15.123], [-10.168, 6.924, 15.123], [-1.452, 1.312, 15.122], [-7.259, 10.085, 15.15], [-7.26, 4.475, 15.144], [-4.356, 4.474, 15.146], [1.457, 4.472, 15.151], [-1.451, 4.472, 15.152], [-4.815, 13.048, 18.623], [-7.137, 11.371, 18.649], [-9.456, 9.695, 18.639], [-8.876, 13.619, 18.673], [-11.209, 11.935, 18.672], [-10.618, 15.868, 18.628], [-12.947, 14.182, 18.664], [-15.265, 12.487, 18.652], [-14.687, 16.42, 18.696], [-5.404, 9.12, 18.673], [-5.692, 7.163, 20.7], [-5.11, 11.095, 20.697], [-7.435, 9.408, 20.691], [-6.844, 13.336, 20.69], [-9.172, 11.653, 20.698], [-11.495, 9.971, 20.698], [-10.915, 13.904, 20.693], [-13.24, 12.212, 20.696], [-12.652, 16.144, 20.701], [-14.985, 14.453, 20.702], [-4.817, 13.061, 22.715], [-7.141, 11.378, 22.715], [-9.464, 9.694, 22.715], [-8.883, 13.622, 22.715], [-11.207, 11.939, 22.715], [-10.626, 15.867, 22.715], [-12.95, 14.183, 22.715], [-15.274, 12.5, 22.715], [-14.693, 16.428, 22.715], [-5.398, 9.133, 22.715], [-5.688, 7.169, 24.71], [-5.107, 11.097, 24.71], [-7.431, 9.414, 24.71], [-6.85, 13.342, 24.71], [-9.174, 11.658, 24.71], [-11.498, 9.975, 24.71], [-10.917, 13.903, 24.71], [-13.241, 12.219, 24.71], [-12.66, 16.147, 24.71], [-14.984, 14.464, 24.71]]}, "structure_relaxed_by_DFT": {"cell_angstrom": [[2.905, 5.611, 0.0], [-11.619, 5.611, 0.0], [0.0, 0.0, 30.209]], "elements": ["O", "O", "O", "O", "O", "O", "O", "O", "O", "O", "Al", "Al", "Al", "Al", "Al", "Al", "Al", "Al", "Al", "Al", "O", "O", "O", "O", "O", "O", "O", "O", "O", "O", "Al", "Al", "Al", "Al", "Al", "Al", "Al", "Al", "Al", "Al", "O", "O", "O", "O", "O", "O", "O", "O", "O", "O", "O", "O", "O", "O", "O", "O", "O", "O", "O", "O", "Al", "Al", "Al", "Al", "Al", "Al", "Al", "Al", "Al", "Al", "O", "O", "O", "O", "O", "O", "O", "O", "O", "O", "Al", "Al", "Al", "Al", "Al", "Al", "Al", "Al", "Al", "Al", "O", "O", "O", "O", "O", "O", "O", "O", "O", "O", "Al", "Al", "Al", "Al", "Al", "Al", "Al", "Al", "Al", "Al", "Al", "Al", "Al", "Al", "Al", "Al", "Al", "Al", "Al", "Al", "Al", "Al", "Al", "Al", "Al", "Al", "Al", "Al", "Al", "Al", "Al", "Al", "Al", "Al", "Al", "Al", "Al", "Al", "Al", "Al"], "positions_angstrom": [[-8.714, 8.298, 5.5], [-5.81, 8.298, 5.5], [-2.905, 8.298, 5.5], [0.0, 2.686, 5.5], [-2.905, 2.686, 5.5], [-8.714, 5.85, 5.529], [-5.81, 5.85, 5.529], [-2.905, 5.85, 5.529], [0.0, 0.238, 5.529], [0.0, 5.85, 5.529], [-7.262, 7.078, 5.748], [-4.357, 7.078, 5.748], [-1.452, 7.078, 5.748], [-10.167, 7.078, 5.748], [-1.452, 1.467, 5.748], [-8.715, 9.872, 6.349], [-8.715, 4.261, 6.349], [-5.81, 4.261, 6.349], [-0.0, 4.261, 6.349], [-2.905, 4.261, 6.349], [-7.262, 9.852, 7.364], [-7.262, 4.24, 7.364], [-4.357, 4.24, 7.364], [1.452, 4.24, 7.364], [-1.453, 4.24, 7.364], [-7.262, 7.108, 7.562], [-4.357, 7.108, 7.562], [-1.453, 7.108, 7.562], [-10.167, 7.108, 7.562], [-1.453, 1.496, 7.562], [-8.715, 7.07, 8.522], [-5.81, 7.07, 8.522], [-2.905, 7.07, 8.522], [-0.0, 1.459, 8.522], [-2.905, 1.459, 8.522], [-7.262, 9.95, 9.262], [-7.262, 4.338, 9.262], [-4.357, 4.338, 9.262], [1.452, 4.338, 9.262], [-1.452, 4.338, 9.262], [-8.714, 11.127, 9.298], [-8.714, 5.516, 9.298], [-5.81, 5.516, 9.298], [0.0, 5.516, 9.298], [-2.905, 5.516, 9.298], [-8.714, 8.594, 9.436], [-5.81, 8.594, 9.436], [-5.81, 2.982, 9.436], [0.0, 2.982, 9.436], [-2.905, 2.982, 9.436], [-7.262, 9.776, 11.191], [-7.262, 4.165, 11.191], [-4.358, 4.165, 11.192], [1.452, 4.165, 11.191], [-1.452, 4.166, 11.191], [-7.262, 7.264, 11.305], [-4.357, 7.263, 11.306], [-1.452, 7.264, 11.307], [-10.167, 7.264, 11.306], [-1.453, 1.652, 11.306], [-8.714, 8.434, 11.381], [-5.81, 8.434, 11.381], [-5.81, 2.822, 11.381], [-0.0, 2.823, 11.381], [-2.904, 2.823, 11.381], [-7.261, 5.705, 12.087], [-4.358, 5.705, 12.089], [-1.452, 5.705, 12.089], [-10.167, 5.705, 12.086], [1.451, 5.705, 12.087], [-8.714, 5.67, 13.054], [-5.81, 5.672, 13.058], [-2.905, 5.669, 13.056], [-0.001, 0.058, 13.053], [0.0, 5.667, 13.058], [-8.715, 8.528, 13.262], [-5.81, 8.527, 13.263], [-5.811, 2.917, 13.262], [-0.0, 2.918, 13.264], [-2.903, 2.917, 13.262], [-7.262, 8.51, 14.271], [-4.357, 8.511, 14.272], [-4.357, 2.898, 14.268], [1.453, 2.898, 14.271], [-1.453, 2.898, 14.273], [-8.716, 5.694, 14.876], [-5.809, 5.694, 14.882], [-2.905, 5.695, 14.879], [0.001, 0.084, 14.874], [-0.0, 5.696, 14.881], [-7.265, 6.926, 15.092], [-4.356, 6.925, 15.09], [-1.453, 6.923, 15.081], [-10.168, 6.922, 15.083], [-1.451, 1.311, 15.086], [-7.262, 10.086, 15.108], [-7.264, 4.474, 15.112], [-4.357, 4.472, 15.109], [1.456, 4.472, 15.116], [-1.453, 4.472, 15.119], [-4.816, 13.047, 18.407], [-7.142, 11.371, 18.441], [-9.465, 9.69, 18.415], [-8.878, 13.616, 18.448], [-11.206, 11.94, 18.459], [-10.619, 15.869, 18.406], [-12.948, 14.179, 18.433], [-15.276, 12.489, 18.416], [-14.692, 16.418, 18.471], [-5.404, 9.128, 18.44], [-5.688, 7.166, 20.44], [-5.106, 11.095, 20.44], [-7.434, 9.407, 20.433], [-6.846, 13.335, 20.435], [-9.176, 11.65, 20.441], [-11.496, 9.971, 20.439], [-10.913, 13.906, 20.437], [-13.243, 12.213, 20.436], [-12.654, 16.144, 20.437], [-14.986, 14.451, 20.439], [-4.816, 13.057, 22.414], [-7.14, 11.374, 22.414], [-9.464, 9.691, 22.414], [-8.883, 13.619, 22.414], [-11.207, 11.935, 22.414], [-10.626, 15.863, 22.414], [-12.95, 14.18, 22.414], [-15.274, 12.496, 22.414], [-14.693, 16.424, 22.414], [-5.397, 9.13, 22.414], [-5.688, 7.166, 24.409], [-5.107, 11.094, 24.409], [-7.431, 9.41, 24.409], [-6.85, 13.338, 24.409], [-9.174, 11.655, 24.409], [-11.497, 9.971, 24.409], [-10.916, 13.899, 24.409], [-13.24, 12.216, 24.409], [-12.659, 16.144, 24.409], [-14.983, 14.46, 24.409]]}, "run_times": ["search of a film's placings with PET-MAD (140 atoms): 96 s on 16 vCPUs (AMD EPYC).", "r²SCAN+rVV10 relaxation of a slab, 5 runs (40 to 140 atoms): 34 to 135 s each on 16 vCPUs (AMD EPYC, Intel Xeon).", "r²SCAN+rVV10 relaxation of a joined cell (140 atoms): 518 s on 16 vCPUs (Intel Xeon).", "r²SCAN+rVV10 relaxation of a bare slab, 2 runs (100 atoms): 62 to 148 s each on 16 vCPUs (Intel Xeon).", "r²SCAN+rVV10 relaxation of a bare film in the DFT code, 2 runs (40 atoms): 97 to 133 s each on 16 vCPUs (Intel Xeon).", "r²SCAN+rVV10 single point of a crystal (10 atoms): 7 s on 16 vCPUs (AMD EPYC).", "HSE06 single point of a crystal (10 atoms): 13 s on 16 vCPUs (AMD EPYC).", "r²SCAN+rVV10 single point of a joined cell (140 atoms): 88 s on 16 vCPUs (Intel Xeon)."]}